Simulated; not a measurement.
{"formula": "CoRh5Al6", "space_group": "Immm", "property": "magnetic ground state among collinear orders", "method": {"name": "r²SCAN", "program": "dft", "known_error": "On metals of V to Ni other than oxides and halides in our tests, it told rightly whether a magnet has a net moment or is an antiferromagnet in 82 of 96, made strong magnets' net moments 14% too large on average, and gave moments to 13 of 22 that have no magnetic order. Its competing phases and elements may have used any of our builds. Put on one zero, their energies agreed within 0.13 meV per atom in nine of ten, but about one magnetic run in fifty ended in another state."}, "notes": ["The moments are spins alone, and a site's is that within a sphere whose radius is about 0.4 of its atom's shortest bond.", "A label such as Rh2 counts that element's sites, in the structure's order.", "r²SCAN puts the magnetic metals Cr, Fe and Co too low in energy beside many of their compounds, so one that has been made can seem unstable, most of all where that element is among its competing phases.", "Plain r²SCAN's moments in the antiferromagnetic metals that we tested were about right where the measured ones are large, but 1 to 2 μB too high where those are about 2 μB or less. Plain r²SCAN also gives moments, small or large, to many metals that have no magnetic order."], "caution": "Some of these results are doubtful; see the notes after them.", "values": {"magnetic_order": "antiferromagnetic", "kind_of_order_is_decided_in_this_method": true, "net_moment_μB_per_formula_unit": 0.0, "site_moments_μB": {"Co": [1.08, -1.08], "Rh2": [0.06, -0.06]}, "list_of_orders": [{"order": "the ground state's order (spins opposed in all of the Co–Co pairs at 4.19 Å, none at 5.92 Å and 2/3 at 7.25 Å)", "energy_meV_per_magnetic_atom": -23}, {"order": "spins opposed in none of the Co–Co pairs at 4.19 Å, none at 5.92 Å and 2/3 at 7.25 Å", "energy_meV_per_magnetic_atom": -8.4}, {"order": "parallel spins", "energy_meV_per_magnetic_atom": 0}, {"order": "spins opposed in all of the Co–Co pairs at 4.19 Å, all at 5.92 Å and 1/3 at 7.25 Å", "energy_meV_per_magnetic_atom": 15.6}]}, "structure": {"cell": {"a": 4.185, "b": 5.922, "c": 12.565}, "sites": [["Co", "2a", 0, 0, 0], ["Rh", "2d", 0.5, 0, 0.5], ["Rh", "4i", 0, 0, 0.334], ["Rh", "4j", 0.5, 0, 0.1674], ["Al", "4h", 0, 0.257, 0.5], ["Al", "8l", 0, 0.2465, 0.1641]], "relaxed_in": "r²SCAN", "starting_structure": "a calculated one from the Alexandria database"}, "ground_state": {"method": "r²SCAN", "program": "dft", "energy_above_hull_meV_per_atom": 8}, "notes_on_the_results": {"notes": ["By their coarse meshes of k-points, the list's energies can be several meV off.", "Spins are opposed in all of the Co–Co pairs at 4.18 Å and in none at 5.92 Å. The spins form alternating (101) layers, 4.0 Å apart.", "This is the lowest state found from six collinear starts. The list's distances and energies, per Co, are from rougher runs with fewer k-points, on the structure relaxed from parallel spins. With the two compared states relaxed and with the full k-points, this state lies 33 meV per Co below parallel spins. The list leaves out further states, from +39 up."]}}